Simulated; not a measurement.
{"formula": "KLi3Np2S6", "space_group": "C2/m", "property": "band gap", "method": {"name": "HSE06, without phonons or spin–orbit coupling", "program": "dft", "known_error": "We have no test on such magnets, and in our tests on four magnetic dioxides of actinides HSE06 missed the measured gap by 0.3 eV on average."}, "notes": ["Whether the gap is direct is judged in the zone of the magnetic cell, which is twice as large as the crystal's primitive cell and folds its bands.", "Spin–orbit coupling, which is left out, splits a partly filled f shell, and may change this gap markedly.", "The remaining notes are on the crystal's structure and ground state.", "A partly filled 5f shell has several states in r²SCAN, and a calculation can end in one that is up to 0.1 eV per atom above the lowest, with another gap and another ranking of the magnetic orders.", "The ground state's moments on neptunium are the spins alone, without the orbital moments that spin–orbit coupling brings. The real moments on neptunium, and their order, may be quite different, or they may vanish.", "r²SCAN puts the filled 5f levels of neptunium too high and the empty ones too low, so the real gap may be much wider than r²SCAN's.", "r²SCAN can choose the wrong magnetic order, or give one to a crystal that really has none."], "structure": {"cell": {"a": 15.968, "b": 4.035, "c": 8.982, "beta": 99.46}, "sites": [["K", "2a", 0, 0, 0], ["Li", "2c", 0, 0, 0.5], ["Li", "4i", 0.3489, 0, 0.2646], ["Np", "4i", 0.3355, 0, 0.6653], ["S", "4i", 0.163, 0, 0.5527], ["S", "4i", 0.1941, 0, 0.1565], ["S", "4i", 0.4976, 0, 0.7204]], "relaxed_in": "r²SCAN", "starting_structure": "a calculated one from the Alexandria database"}, "values": {"band_gap_eV": 2.1, "gap_type": "indirect", "least_direct_gap_eV": 2.22, "band_gap_with_spin_orbit_eV": null}, "ground_state": {"method": "r²SCAN", "program": "dft", "energy_above_hull_meV_per_atom": 75, "band_gap_eV": 0.95, "band_gap_with_spin_orbit_eV": 0.8, "magnetic_order": "antiferromagnetic"}, "notes_on_the_results": {"notes": ["HSE06 with spin–orbit coupling isn't set up here for magnets. The change that the coupling makes in r²SCAN would leave a gap of 1.96 eV, but what it does to this partly filled shell there needn't hold in HSE06."]}, "run_times": {"this_property": ["HSE06 single point with band energies (24 atoms, 15 k-points, bands at 7 k-points, spin-polarised): 29 min on 16 vCPUs (Intel Xeon).", "HSE06 single point with band energies (24 atoms, 15 k-points, bands at 7 k-points, spin-polarised): 10 min on 32 vCPUs (Intel Xeon).", "PBEsol+U single point, 2 runs (24 atoms, 12 k-points, spin-polarised): 35 s to 2.2 min each on 4 vCPUs (Intel Xeon).", "PBEsol+U search for the lowest filling of the orbitals (24 atoms, 12 k-points, spin-polarised, light settings): 13 min on 4 vCPUs (Intel Xeon).", "Together these used 14 vCPU-hours."]}}